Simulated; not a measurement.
{"formula": "Rb3Ho(BO3)2", "space_group": "P-3m1", "property": "relaxed structure and formation energy", "method": {"name": "r²SCAN", "program": "our DFT code", "known_error": "On compounds of trivalent lanthanides with 4f in the core in our tests, it missed measured volumes by 1.5% and five formation enthalpies by 0.1 eV per atom on average. Its competing phases and elements may have used any of our builds. Put on one zero, their energies agreed within 0.13 meV per atom in nine of ten, but about one magnetic run in fifty ended in another state."}, "notes": ["A learned potential took the relaxation's first steps, and DFT finished it. No distortion of lower symmetry was looked for, except any that an order of spins or orbitals brings, so the crystal may be unstable against one.", "The hull is built from a list of measured and predicted phases of these elements, in the same method. Most of those were relaxed by a learned potential and then loosely by DFT, which in a few left the potential's cell as it was.", "A label such as Rb1 counts that element's sites, in the structure's order.", "Our list of phases has no other structure of this formula, so none was compared.", "Ho is calculated as trivalent, with its 4f electrons held in the core, so their moment and levels are left out. Its PAW file is pslibrary's, regenerated with an added f projector that was set by agreement with VASP.", "Holding 4f in the core leaves false steps in formation energy from one lanthanide to the next. In our tests against measurement, and relative to La₂O₃, the sesquioxides in plain r²SCAN are bound too weakly by 0.4 eV for each Pr, 0.25 for Nd and 0.1 for Sm, and too strongly by up to 0.1 for Tb to Er and 0.2 for Tm. Gd's and Lu's, with 4f in the valence, are 0.15 and 0.2 too weak on that scale. The steps are smaller in alloys. The energy above the hull mostly cancels these steps. A frozen 4f shell overstates the lanthanides' contraction. In our r²SCAN tests against measured cells, insulators' volumes were typically 2% too large with Pr or Nd and 1 to 2% too small with Dy to Tm, against 0.5% too large with Y, La or Lu.", "The gap in r²SCAN is usually too narrow, but the 4f levels that are left out, above all Pr's and Tb's, can really lie inside a wide gap, and make the real one narrower still."], "values": {"formation_energy_eV_per_atom": -2.666, "energy_above_hull_meV_per_atom": 0, "band_gap_eV": 3.3, "gap_is_direct": true, "least_direct_gap_eV": 3.3, "density_g_per_cm3": 4.68, "volume_Å3_per_atom": 15.93, "magnetic_order_without_4f_moments": "none", "dimensions_of_bonding": 3, "is_polar": false, "nearest_neighbours_Å": {"B–O": 1.39, "Ho–O": 2.27, "Rb–O": 2.85}, "neighbours": {"Rb1": "6 O at 2.87 Å", "Rb2": "9 O (6 at 2.85 and 3 at 3.42 Å)", "Ho": "6 O at 2.27 Å [HoO₆ octahedron]", "B": "3 O at 1.39 Å", "O": "1 B at 1.39 Å, 1 Ho at 2.27 Å and 4 Rb (2 at 2.85, 1 at 2.87 and 1 at 3.42 Å)"}, "shortest_distances_of_other_pairs_Å": {"Rb–B": 3.12, "Rb–Ho": 3.53, "Rb–Rb": 3.66}, "lowest_mixture_of_other_formulas": [{"formula": "Rb4B2O5", "space_group": "C2/c", "share_of_atoms": 0.458, "formation_energy_eV_per_atom": -2.189, "structure_is_by_analogy": true}, {"formula": "RbBO2", "space_group": "R-3c", "share_of_atoms": 0.333, "formation_energy_eV_per_atom": -2.44, "structure_is_from": "the Materials Project"}, {"formula": "Ho2O3", "space_group": "Ia-3", "share_of_atoms": 0.208, "formation_energy_eV_per_atom": -3.946, "structure_is_from": "the Materials Project"}], "energy_above_that_mixture_meV_per_atom": -27}, "structure": {"cell": {"a": 5.592, "c": 7.06}, "sites": [["Rb", "1a", 0, 0, 0], ["Rb", "2d", "1/3", "2/3", 0.2446], ["Ho", "1b", 0, 0, 0.5], ["B", "2d", "1/3", "2/3", 0.6872], ["O", "6i", 0.19, 0.81, 0.6874]], "relaxed_in": "r²SCAN", "before_relaxation": {"source": "a calculated one from the Alexandria database", "space_group": "P-3m1", "cell": {"a": 5.642, "c": 7.203}, "sites": [["Rb", "1a", 0, 0, 0], ["Rb", "2d", "1/3", "2/3", 0.2495], ["Ho", "1b", 0, 0, 0.5], ["B", "2d", "1/3", "2/3", 0.6859], ["O", "6i", 0.19, 0.81, 0.686]]}}, "notes_on_the_results": {"notes": ["Through its 6 O, Ho shares corners with 6 B. Through its 3 O, B shares corners with 3 Ho. That count leaves out Rb.", "The formation energy is relative to bcc Rb, hcp Ho (taken without spin, though weak 5d moments would lower that metal by about 20 meV per atom in r²SCAN with 4f frozen), α-rhombohedral B and O₂ molecules.", "The relaxed crystal is itself among the listed phases, one from Alexandria.", "No moments survive from a start with parallel spins.", "The band gap is direct, at Γ."]}, "run_times": {"relaxation_and_ground_state": ["The learned potential PET-OMat, first guess at the structure, which DFT may not use (12 atoms): 7 s on 4 vCPUs (AMD EPYC).", "Our DFT code, r²SCAN single point, 2 runs (12 atoms): 14 s (4×4×4 k-mesh, spin-polarised) and 17 s (288 k-points) on 4 vCPUs (Intel Xeon).", "Our DFT code, r²SCAN relaxation (12 atoms, 4×4×4 k-mesh, 6 steps): 18 s on 4 vCPUs (Intel Xeon).", "Our DFT code, r²SCAN single point with band energies, 2 runs (12 atoms, 4×4×4 k-mesh): 8 s (bands at 7 k-points) and 16 s (bands at 38 k-points) on 4 vCPUs (Intel Xeon).", "Together these used 5.3 vCPU-minutes."]}}